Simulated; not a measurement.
{"property": "hyperfine couplings of a paramagnetic defect, as ESR and ENDOR would see them", "host": "α-Al₂O₃", "formula": "Al2O3", "defect": "La on a site of Al next to Zn on a site of Al", "symbol": "La_Al–Zn_Al", "charge": 0, "spin_S": "1/2", "method": "Every coupling is calculated by DFT, and not measured, in the plane-wave PAW program VASP 6.6.1 (a patched build), with the tensors as in Szász, Hornos, Marsman and Gali (Phys. Rev. B 88, 075202). Each is under its method's name: the screened hybrid HSE06; DD-PBE0, an unscreened hybrid with a share of 1/ε∞ = 0.322 of exact exchange (with ε∞ from r²SCAN in our DFT code); the meta-GGA r²SCAN; or the GGA PBEsol. With less exact exchange a trapped carrier tends to spread further. The cell has 190 sites, on r²SCAN's lattice from our DFT code, with the Γ point alone, a cutoff of 400 eV and the PAW files Al_GW, La_GW, O and Zn_GW. The starting structure and the spin came from an earlier search over sites, shapes and spins, in r²SCAN and HSE06 in our DFT code. HSE06 relaxed it at that spin, aiming at forces under 0.05 eV/Å. Each method was then made self-consistent at that one structure and spin, from HSE06's orbitals. The contact term includes VASP's perturbative term for the core's polarisation at O, which VASP finds with a GGA's potential in every method. It leaves out the frozen core's polarisation at Al, La and Zn. No quadrupole coupling is given for La, as the field gradient there depends too much on the PAW file or on spin–orbit coupling. The calculation is scalar-relativistic, with no spin–orbit coupling, and so has no g shift and no orbital term. It has no vibrations either. Nuclear spins, moments and abundances are from EasySpin's table, after Stone (IAEA INDC(NDS)-0658 and 0650). For Zn the quadrupole moment is from Stone's later table (INDC(NDS)-0833).", "lab_check": "For nuclei other than transition-metal guests' own, the method passed its check against 73 measured couplings of 45 centres: HSE06's median error in a coupling's size was 7%, with 65 within 30%. DD-PBE0's was 7%, r²SCAN's 10% and PBEsol's 19%. HSE06's median error in 16 measured quadrupole couplings' sizes was 8%, and 58 of 71 centres had the point group of their source's model. Signs weren't checked, and many of the measured values were read from abstracts or from others' tables. Another 8 measured centres have no finished calculation.", "known_error": "In tests in HSE06 on a few centres, the largest coupling of the atom with the most spin changed by up to 7% in a cell twice as large (5 centres, in SiC, AlN, Si₃N₄ and HfO₂), by up to 3% with a higher cutoff and finer grids (9 centres), and by under 1% when relaxed further (10). In the first two of those tests, weaker couplings changed by up to 11% and 6%. All of those were at the Γ point. For five more centres in smaller cells of InGaZnO₄, In₂O₃ and ZnO, three of them at a mean-value point, the higher cutoff and finer grids changed none by over 4%. In narrower gaps the spin reaches further, and the errors are larger: for Se⁺ in Si, in PBEsol, 512 sites on a mesh changed the nearest Si's coupling by about 20%, and a weaker one by over a factor of two. Each PAW file was tested on a few small radicals or free ions, against all-electron X2C in PySCF in the same functional, with the coupling's operator by our own code. Each isotope below has VASP's error in a for the worst test with s-like spin, and for the worst with pure p or d spin, whose a comes from polarisation alone, where there was such a test. Those errors are percentages of the all-electron HSE06 value, and a positive one lies on the side away from zero. With p or d spin, much of r²SCAN's and PBEsol's difference from HSE06 in a is this error in the core's treatment, so b and the atoms' spins compare the functionals more fairly. The field gradients weren't tested in that way. Quadrupole couplings of B, Zn, Ga, Ge and In may be somewhat off. Searching 61 defects again, with three times the random moves, found a lower state at 7 of their 183 stable charges (4%).", "definitions": "Couplings are for H = S·A·I, with the state's whole spin S, and include the sign of the isotope's magnetic moment. The isotropic part a is the contact term. The axial part b is half of the dipolar principal value of largest size, so an axial tensor has a + 2b along its axis and a − b across it. At g = 2, 28.0 MHz splits a line by 1 mT. Vzz is the electric field gradient's principal value of largest size, and η is |Vxx − Vyy|/|Vzz|. In the methods other than HSE06, b and Vzz are from the principal values whose axes lie nearest to HSE06's. An atom's spin is the net spin, in electrons, of all the space that is nearer to it than to any other atom, so a vacancy's is shared among its neighbours. The parts by angular momentum are those within its PAW sphere, which misses much of a diffuse orbital and can take in some of a neighbour's. Places are in Å from the defect's middle. They and the axes are in the Cartesian frame of the primitive cell below. A small v is a vacancy.", "notes": ["The quadrupole coupling of Al may be somewhat too small, through its PAW file."], "structure_in_HSE06": {"in_words": "One Zn lies 0.33 Å from a 6-fold site of Al, with 6 O at 1.88 to 2.43 Å. One La lies 0.59 Å from a 6-fold site of Al, with 10 O at 2.14 to 3.00 Å. Those two atoms are 3.27 Å apart.", "atoms_as_element_x_y_z_spin": ["Zn 0.02 1.32 0.96 0.00", "La -0.02 -1.32 -0.96 0.03", "O 0.81 2.94 1.51 0.00", "O 1.02 -0.25 1.42 0.00", "O -1.82 1.19 1.58 0.00", "O -1.00 0.62 -0.69 0.35", "O 2.09 -1.57 -0.67 0.01", "O -1.10 -3.17 -0.67 0.00", "O 1.51 1.25 -0.78 0.00", "O -0.75 2.73 -0.86 0.55", "O 0.73 -0.08 -2.94 0.00", "O -1.52 -1.47 -2.91 0.00", "O 0.81 -2.73 -2.90 0.01"]}, "spin_on_all_atoms_by_element": {"HSE06": {"Al": -0.01, "La": 0.03, "O": 0.99, "Zn": 0.0}, "DD-PBE0": {"Al": -0.01, "La": 0.02, "O": 0.99, "Zn": 0.0}, "r²SCAN": {"Al": -0.01, "La": 0.03, "O": 0.97, "Zn": 0.01}, "PBEsol": {"Al": -0.01, "La": 0.04, "O": 0.96, "Zn": 0.01}}, "isotopes": {"¹³⁹La": {"I": "7/2", "γ/2π_MHz/T": 6.061, "Q_barn": 0.2, "natural_abundance_percent": 99.91, "tests_on_radicals": {"with pure d spin": "none", "with s-like spin": {"all_electron_a_in_HSE06_MHz": 2920, "VASP's_error_percent": {"HSE06": -8, "r²SCAN": -11, "PBEsol": -17}}, "VASP's_error_in_b_in_HSE06_percent": -2}}, "⁶⁷Zn": {"I": "5/2", "γ/2π_MHz/T": 2.669, "Q_barn": 0.122, "natural_abundance_percent": 4.1, "tests_on_radicals": {"with s-like spin": {"all_electron_a_in_HSE06_MHz": 577, "VASP's_error_percent": {"HSE06": -2, "r²SCAN": -1, "PBEsol": 0}}, "VASP's_error_in_b_in_HSE06_percent": 3}}, "¹⁷O": {"I": "5/2", "γ/2π_MHz/T": -5.774, "Q_barn": -0.0256, "natural_abundance_percent": 0.038, "tests_on_radicals": {"with s-like spin": {"all_electron_a_in_HSE06_MHz": -275, "VASP's_error_percent": {"HSE06": 3, "r²SCAN": 15, "PBEsol": 6}}, "with pure p spin": {"all_electron_a_in_HSE06_MHz": -58.8, "VASP's_error_percent": {"HSE06": 5, "r²SCAN": 69, "PBEsol": 19}}, "VASP's_error_in_b_in_HSE06_percent": 2}}, "²⁷Al": {"I": "5/2", "γ/2π_MHz/T": 11.103, "Q_barn": 0.1466, "natural_abundance_percent": 100.0, "tests_on_radicals": {"with s-like spin": {"all_electron_a_in_HSE06_MHz": 640, "VASP's_error_percent": {"HSE06": -1, "r²SCAN": -5, "PBEsol": 0}}, "with pure p spin": {"all_electron_a_in_HSE06_MHz": -118, "VASP's_error_percent": {"HSE06": 4, "r²SCAN": 11, "PBEsol": -4}}, "VASP's_error_in_b_in_HSE06_percent": 0}}}, "about_the_shells": "No symmetry was imposed on the runs. The approximate point group has those of the crystal's operations that keep the nearby atoms within 0.07 Å (0.2 Å in a flexible network, if its bonds match), and the main spins and their couplings within 15%, in HSE06 or on a mesh if one was run. Spins and tensors are averaged over it, since the supercell and its k-point often have less symmetry than the defect. Where they split like nuclei by more than that, the group found is too low. A shell is the nuclei of one element that lie about as far from the defect's middle and whose principal values match within about 5% of the largest, by symmetry or by chance. Its values are their mean, and its place, neighbours and axis are those of one of them. Only the defect's own atoms, those with the most spin and the most strongly coupled are given, and none that lies nearly as close to the defect's image in the next cell. The values are for one frozen structure, whose spin can be gathered on fewer atoms than ESR finds. A real centre that hops or tunnels between like distortions shows their average, and one on another of the host's sites may differ.", "approximate_point_group": "C1", "shells": [{"nucleus": "¹³⁹La", "count": 1, "role": "the defect's own", "place_Å": "-0.02 -1.32 -0.96", "from_the_nearest_atom_with_the_most_spin_Å": 4.12, "neighbours": "10 O at 2.14 to 3.00 Å", "spin_on_each_atom": {"HSE06": 0.026, "DD-PBE0": 0.023, "r²SCAN": 0.031, "PBEsol": 0.036}, "spin_in_its_sphere_in_HSE06": {"s": 0.002, "p": 0.016, "d": 0.008, "f": 0.002}, "isotropic_a_MHz": {"HSE06": 54.6, "DD-PBE0": 61.4, "r²SCAN": 58.3, "PBEsol": 9.34}, "axial_b_MHz": {"HSE06": 41.9, "DD-PBE0": 37.3, "r²SCAN": 51.5, "PBEsol": 59.1}, "principal_values_in_HSE06_MHz": [138, 13.0, 12.5], "axis_of_b_in_HSE06": "-0.65 0.76 0.05"}, {"nucleus": "⁶⁷Zn", "count": 1, "role": "the defect's own", "place_Å": "0.02 1.32 0.96", "from_the_nearest_atom_with_the_most_spin_Å": 2.43, "neighbours": "4 O at 1.88 to 2.06 Å", "spin_on_each_atom": {"HSE06": 0.001, "DD-PBE0": -0.001, "r²SCAN": 0.007, "PBEsol": 0.011}, "spin_in_its_sphere_in_HSE06": {"s": -0.003, "p": -0.005, "d": 0.008}, "isotropic_a_MHz": {"HSE06": -10.2, "DD-PBE0": -11.0, "r²SCAN": -8.99, "PBEsol": -6.54}, "axial_b_MHz": {"HSE06": -0.91, "DD-PBE0": -0.77, "r²SCAN": -1.48, "PBEsol": -1.69}, "principal_values_in_HSE06_MHz": [-12.0, -9.83, -8.79], "axis_of_b_in_HSE06": "0.73 -0.02 -0.69", "quadrupole_coupling_eQVzz/h_MHz": {"HSE06": 21.1, "DD-PBE0": 21.2, "r²SCAN": 20.9, "PBEsol": 20.4}, "η_in_HSE06": 0.42}, {"nucleus": "¹⁷O", "count": 1, "role": "the one with the most spin in HSE06", "place_Å": "-0.75 2.73 -0.86", "neighbours": "3 Al at 1.85 to 1.97 Å", "spin_on_each_atom": {"HSE06": 0.553, "DD-PBE0": 0.583, "r²SCAN": 0.496, "PBEsol": 0.441}, "spin_in_its_sphere_in_HSE06": {"s": 0.012, "p": 0.473}, "isotropic_a_MHz": {"HSE06": -64.6, "DD-PBE0": -71.4, "r²SCAN": -86.2, "PBEsol": -39.7}, "core's_part_of_a_in_HSE06_MHz": 76.7, "axial_b_MHz": {"HSE06": -90.9, "DD-PBE0": -95.6, "r²SCAN": -81.8, "PBEsol": -70.8}, "principal_values_in_HSE06_MHz": [-246, 26.5, 26.2], "axis_of_b_in_HSE06": "0.08 0.87 -0.48", "quadrupole_coupling_eQVzz/h_MHz": {"HSE06": -8.46, "DD-PBE0": -9.12, "r²SCAN": -7.12, "PBEsol": -5.81}, "η_in_HSE06": 0.29}, {"nucleus": "¹⁷O", "count": 1, "place_Å": "-1.00 0.62 -0.69", "from_the_nearest_atom_with_the_most_spin_Å": 2.14, "neighbours": "2 Al at 1.87 to 1.91 Å, 1 Zn at 2.06 Å, 1 O at 2.14 Å and 1 La at 2.19 Å", "spin_on_each_atom": {"HSE06": 0.347, "DD-PBE0": 0.342, "r²SCAN": 0.337, "PBEsol": 0.318}, "spin_in_its_sphere_in_HSE06": {"s": 0.012, "p": 0.304}, "isotropic_a_MHz": {"HSE06": -78.0, "DD-PBE0": -83.6, "r²SCAN": -86.8, "PBEsol": -55.3}, "core's_part_of_a_in_HSE06_MHz": 49.4, "axial_b_MHz": {"HSE06": -58.9, "DD-PBE0": -58.4, "r²SCAN": -57.2, "PBEsol": -52.2}, "principal_values_in_HSE06_MHz": [-196, -19.5, -18.5], "axis_of_b_in_HSE06": "-0.05 0.99 0.16", "quadrupole_coupling_eQVzz/h_MHz": {"HSE06": -5.36, "DD-PBE0": -5.34, "r²SCAN": -4.98, "PBEsol": -4.34}, "η_in_HSE06": 0.71}, {"nucleus": "¹⁷O", "count": 1, "place_Å": "-1.66 3.96 -2.89", "from_the_nearest_atom_with_the_most_spin_Å": 2.54, "neighbours": "4 Al at 1.85 to 1.98 Å", "spin_on_each_atom": {"HSE06": 0.031, "DD-PBE0": 0.027, "r²SCAN": 0.04, "PBEsol": 0.046}, "spin_in_its_sphere_in_HSE06": {"s": 0.001, "p": 0.028}, "isotropic_a_MHz": {"HSE06": -4.9, "DD-PBE0": -5.25, "r²SCAN": -6.66, "PBEsol": -3.47}, "core's_part_of_a_in_HSE06_MHz": 4.6, "axial_b_MHz": {"HSE06": -5.8, "DD-PBE0": -5.33, "r²SCAN": -7.14, "PBEsol": -7.66}, "principal_values_in_HSE06_MHz": [-16.5, 0.92, 0.88], "axis_of_b_in_HSE06": "0.44 -0.45 0.78", "quadrupole_coupling_eQVzz/h_MHz": {"HSE06": 2.22, "DD-PBE0": 2.27, "r²SCAN": 2.0, "PBEsol": 1.89}, "η_in_HSE06": 0.58}, {"nucleus": "²⁷Al", "count": 1, "place_Å": "-2.45 2.69 -1.60", "from_the_nearest_atom_with_the_most_spin_Å": 1.85, "neighbours": "6 O at 1.85 to 1.98 Å", "spin_on_each_atom": {"HSE06": -0.006, "DD-PBE0": -0.006, "r²SCAN": -0.005, "PBEsol": -0.004}, "spin_in_its_sphere_in_HSE06": {"s": -0.002, "p": -0.003, "d": -0.001}, "isotropic_a_MHz": {"HSE06": -14.5, "DD-PBE0": -15.3, "r²SCAN": -13.5, "PBEsol": -11.8}, "axial_b_MHz": {"HSE06": 0.79, "DD-PBE0": 0.8, "r²SCAN": 0.66, "PBEsol": 0.65}, "principal_values_in_HSE06_MHz": [-15.6, -14.9, -12.9], "axis_of_b_in_HSE06": "0.91 -0.17 0.38", "quadrupole_coupling_eQVzz/h_MHz": {"HSE06": 2.5, "DD-PBE0": 2.47, "r²SCAN": 2.54, "PBEsol": 2.69}, "η_in_HSE06": 0.9}, {"nucleus": "²⁷Al", "count": 1, "place_Å": "0.03 1.41 -2.09", "from_the_nearest_atom_with_the_most_spin_Å": 1.97, "neighbours": "6 O at 1.80 to 1.98 Å", "spin_on_each_atom": {"HSE06": -0.008, "DD-PBE0": -0.008, "r²SCAN": -0.007, "PBEsol": -0.005}, "spin_in_its_sphere_in_HSE06": {"s": -0.002, "p": -0.004, "d": -0.002}, "isotropic_a_MHz": {"HSE06": -14.5, "DD-PBE0": -15.4, "r²SCAN": -12.9, "PBEsol": -12.3}, "axial_b_MHz": {"HSE06": 0.63, "DD-PBE0": 0.6, "r²SCAN": 0.62, "PBEsol": 0.66}, "principal_values_in_HSE06_MHz": [-15.5, -14.7, -13.2], "axis_of_b_in_HSE06": "-0.57 0.30 0.77", "quadrupole_coupling_eQVzz/h_MHz": {"HSE06": 4.12, "DD-PBE0": 4.14, "r²SCAN": 4.01, "PBEsol": 4.15}, "η_in_HSE06": 0.94}, {"nucleus": "²⁷Al", "count": 1, "place_Å": "0.05 4.09 0.20", "from_the_nearest_atom_with_the_most_spin_Å": 1.9, "neighbours": "6 O at 1.85 to 1.96 Å", "spin_on_each_atom": {"HSE06": 0.001, "DD-PBE0": 0.001, "r²SCAN": 0.001, "PBEsol": 0.002}, "spin_in_its_sphere_in_HSE06": {"s": -0.001, "d": 0.002}, "isotropic_a_MHz": {"HSE06": -12.0, "DD-PBE0": -12.4, "r²SCAN": -11.9, "PBEsol": -9.17}, "axial_b_MHz": {"HSE06": 1.98, "DD-PBE0": 2.05, "r²SCAN": 1.67, "PBEsol": 1.61}, "principal_values_in_HSE06_MHz": [-14.0, -14.0, -8.04], "axis_of_b_in_HSE06": "0.43 0.65 0.63", "quadrupole_coupling_eQVzz/h_MHz": {"HSE06": 3.35, "DD-PBE0": 3.54, "r²SCAN": 2.85, "PBEsol": 2.6}, "η_in_HSE06": 0.72}], "agreement_between_methods": {"about": "Each is against HSE06. The overlap is 1 − Σ|s − s′|/Σ(|s| + |s′|) over all atoms, and is 1 where their spins are the same. The counts and the mean are over the shells above that have a principal value of 5 MHz or more in HSE06, and the mean is of the changes' sizes, in the principal value whose axis lies nearest to that of HSE06's largest.", "DD-PBE0": {"overlap_of_the_atoms'_spins": 0.97, "shells_with_the_same_sign_of_a": "8 of 8", "same_strongest_shell": true, "mean_change_in_the_largest_principal_value_percent": 4}, "r²SCAN": {"overlap_of_the_atoms'_spins": 0.93, "shells_with_the_same_sign_of_a": "8 of 8", "same_strongest_shell": true, "mean_change_in_the_largest_principal_value_percent": 9}, "PBEsol": {"overlap_of_the_atoms'_spins": 0.86, "shells_with_the_same_sign_of_a": "8 of 8", "same_strongest_shell": true, "mean_change_in_the_largest_principal_value_percent": 18}}, "host_crystal": {"space_group": "R-3c", "primitive_cell_Å": ["-4.7596 0.0000 0.0000", "2.3798 -4.1219 0.0000", "-2.3798 1.3740 4.3321"], "supercell_matrix": [[-2, -3, -1], [0, 2, -1], [3, 0, -1]], "nearest_image_Å": 12.7}, "run_times": ["a rough start in PBEsol or PBEsol+U, an HSE06 relaxation, and the couplings in HSE06 and then in the three other methods, in VASP (190 atoms): 7,009 s on 16 vCPUs (AMD EPYC)."]}